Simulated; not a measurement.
{"formula": "C36H30O6", "space_group": "P-1", "property": "electric field gradients and quadrupole couplings", "method": {"name": "r²SCAN+rVV10", "program": "dft", "known_error": "In our tests on 74 crystals, 83 quadrupole couplings of various elements lay typically 10% from the measured ones, and within 25% four times in five, though small ones can be far off."}, "notes": ["The gradients are for atoms at rest. Vzz is the tensor's principal value of largest size. A coupling is the size of eQVzz/h, for the isotope's tabulated quadrupole moment Q (Stone, IAEA, INDC(NDS)-0833, 2021). A site's number counts its element's sites in the structure's order.", "Our tests had no ²H. Where water or a CH₃, NH₃ or NH₄ group turns, a measured coupling is an average, and can be far smaller.", "The remaining notes are on the crystal's structure and ground state.", "In a crystal of molecules, the gap in r²SCAN+rVV10 was typically 35 to 45% narrower than by G₀W₀ in our tests."], "caution": "Some of these results are doubtful; see the notes after them.", "values": {"sites": {"C1": {"Vzz_1e21_V_per_m2": -3.22, "asymmetry": 0.98}, "C2": {"Vzz_1e21_V_per_m2": 1.55, "asymmetry": 0.23}, "C3": {"Vzz_1e21_V_per_m2": 1.83, "asymmetry": 0.25}, "C4": {"Vzz_1e21_V_per_m2": 1.35, "asymmetry": 0.44}, "C5": {"Vzz_1e21_V_per_m2": 0.9, "asymmetry": 0.45}, "C6": {"Vzz_1e21_V_per_m2": -3.12, "asymmetry": 0.99}, "C7": {"Vzz_1e21_V_per_m2": 3.29, "asymmetry": 0.53}, "C8": {"Vzz_1e21_V_per_m2": 1.51, "asymmetry": 0.36}, "C9": {"Vzz_1e21_V_per_m2": 3.32, "asymmetry": 0.63}, "C10": {"Vzz_1e21_V_per_m2": 0.79, "asymmetry": 0.39}, "C11": {"Vzz_1e21_V_per_m2": 0.84, "asymmetry": 0.23}, "C12": {"Vzz_1e21_V_per_m2": 1.77, "asymmetry": 0.25}, "C13": {"Vzz_1e21_V_per_m2": 1.91, "asymmetry": 0.42}, "C14": {"Vzz_1e21_V_per_m2": 1.39, "asymmetry": 0.28}, "C15": {"Vzz_1e21_V_per_m2": 2.0, "asymmetry": 0.42}, "C16": {"Vzz_1e21_V_per_m2": -3.18, "asymmetry": 0.87}, "C17": {"Vzz_1e21_V_per_m2": 3.27, "asymmetry": 0.67}, "C18": {"Vzz_1e21_V_per_m2": 2.05, "asymmetry": 0.44}, "H1": {"Vzz_1e21_V_per_m2": 3.01, "asymmetry": 0.05, "isotope": "2H", "quadrupole_coupling_size_MHz": 0.208, "highest_NQR_line_MHz": 0.159}, "H2": {"Vzz_1e21_V_per_m2": 3.05, "asymmetry": 0.06, "isotope": "2H", "quadrupole_coupling_size_MHz": 0.211, "highest_NQR_line_MHz": 0.161}, "H3": {"Vzz_1e21_V_per_m2": 3.01, "asymmetry": 0.06, "isotope": "2H", "quadrupole_coupling_size_MHz": 0.208, "highest_NQR_line_MHz": 0.159}, "H4": {"Vzz_1e21_V_per_m2": 2.78, "asymmetry": 0.03, "isotope": "2H", "quadrupole_coupling_size_MHz": 0.192, "highest_NQR_line_MHz": 0.146}, "H5": {"Vzz_1e21_V_per_m2": 3.0, "asymmetry": 0.06, "isotope": "2H", "quadrupole_coupling_size_MHz": 0.207, "highest_NQR_line_MHz": 0.158}, "H6": {"Vzz_1e21_V_per_m2": 2.78, "asymmetry": 0.02, "isotope": "2H", "quadrupole_coupling_size_MHz": 0.192, "highest_NQR_line_MHz": 0.145}, "H7": {"Vzz_1e21_V_per_m2": 2.7, "asymmetry": 0.03, "isotope": "2H", "quadrupole_coupling_size_MHz": 0.187, "highest_NQR_line_MHz": 0.142}, "H8": {"Vzz_1e21_V_per_m2": 2.79, "asymmetry": 0.03, "isotope": "2H", "quadrupole_coupling_size_MHz": 0.193, "highest_NQR_line_MHz": 0.146}, "H9": {"Vzz_1e21_V_per_m2": 2.81, "asymmetry": 0.04, "isotope": "2H", "quadrupole_coupling_size_MHz": 0.194, "highest_NQR_line_MHz": 0.148}, "H10": {"Vzz_1e21_V_per_m2": 2.76, "asymmetry": 0.03, "isotope": "2H", "quadrupole_coupling_size_MHz": 0.191, "highest_NQR_line_MHz": 0.144}, "H11": {"Vzz_1e21_V_per_m2": 3.03, "asymmetry": 0.07, "isotope": "2H", "quadrupole_coupling_size_MHz": 0.209, "highest_NQR_line_MHz": 0.161}, "H12": {"Vzz_1e21_V_per_m2": 2.75, "asymmetry": 0.02, "isotope": "2H", "quadrupole_coupling_size_MHz": 0.19, "highest_NQR_line_MHz": 0.143}, "H13": {"Vzz_1e21_V_per_m2": 2.82, "asymmetry": 0.04, "isotope": "2H", "quadrupole_coupling_size_MHz": 0.195, "highest_NQR_line_MHz": 0.148}, "H14": {"Vzz_1e21_V_per_m2": 2.81, "asymmetry": 0.02, "isotope": "2H", "quadrupole_coupling_size_MHz": 0.194, "highest_NQR_line_MHz": 0.146}, "H15": {"Vzz_1e21_V_per_m2": 3.0, "asymmetry": 0.07, "isotope": "2H", "quadrupole_coupling_size_MHz": 0.207, "highest_NQR_line_MHz": 0.159}, "O1": {"Vzz_1e21_V_per_m2": 13.6, "asymmetry": 0.14, "Vzz_axis": "at 36° to its shortest bond (to C)", "isotope": "17O", "quadrupole_coupling_size_MHz": 8.39, "highest_NQR_line_MHz": 2.51}, "O2": {"Vzz_1e21_V_per_m2": 13.8, "asymmetry": 0.18, "Vzz_axis": "at 37° to its shortest bond (to C)", "isotope": "17O", "quadrupole_coupling_size_MHz": 8.55, "highest_NQR_line_MHz": 2.55}, "O3": {"Vzz_1e21_V_per_m2": 13.9, "asymmetry": 0.15, "Vzz_axis": "at 36° to its shortest bond (to C)", "isotope": "17O", "quadrupole_coupling_size_MHz": 8.59, "highest_NQR_line_MHz": 2.57}}}, "structure": {"cell": {"a": 7.592, "b": 8.319, "c": 11.523, "alpha": 97.54, "beta": 99.83, "gamma": 99.13}, "sites": [["C", "2i", 0.015, 0.2073, 0.1011], ["C", "2i", 0.0611, 0.3853, 0.6014], ["C", "2i", 0.0943, 0.4246, 0.7278], ["C", "2i", 0.1102, 0.9098, 0.8708], ["C", "2i", 0.2134, 0.2303, 0.1075], ["C", "2i", 0.2262, 0.3922, 0.5691], ["C", "2i", 0.2506, 0.7139, 0.9376], ["C", "2i", 0.282, 0.8591, 0.8962], ["C", "2i", 0.2783, 0.4497, 0.7659], ["C", "2i", 0.2817, 0.3724, 0.452], ["C", "2i", 0.2858, 0.914, 0.5924], ["C", "2i", 0.3114, 0.8223, 0.2049], ["C", "2i", 0.3709, 0.5992, 0.9726], ["C", "2i", 0.3799, 0.9539, 0.3021], ["C", "2i", 0.3916, 0.4735, 0.8846], ["C", "2i", 0.4355, 0.0313, 0.6746], ["C", "2i", 0.4583, 0.7622, 0.1757], ["C", "2i", 0.4781, 0.627, 0.0882], ["H", "2i", -0.0043, 0.4309, 0.7843], ["H", "2i", 0.0684, 0.6417, 0.4592], ["H", "2i", 0.0837, 1.0201, 0.8365], ["H", "2i", 0.1641, 0.313, 0.3827], ["H", "2i", 0.1714, 0.7773, 0.1619], ["H", "2i", 0.1853, 0.9784, 0.5482], ["H", "2i", 0.2152, 0.8277, 0.6409], ["H", "2i", 0.2483, 0.2546, 0.0226], ["H", "2i", 0.262, 0.1192, 0.1284], ["H", "2i", 0.2866, 0.3345, 0.176], ["H", "2i", 0.302, 0.0295, 0.348], ["H", "2i", 0.3361, 0.4906, 0.4277], ["H", "2i", 0.3395, 0.8443, 0.5241], ["H", "2i", 0.3876, 0.2975, 0.4513], ["H", "2i", 0.4127, 0.9218, 0.8857], ["O", "2i", 0.0697, 0.672, 0.9407], ["O", "2i", 0.3605, 0.4322, 0.6689], ["O", "2i", 0.3864, 0.1477, 0.7509]], "relaxed_in": "r²SCAN+rVV10", "starting_structure": "a measured one from the Crystallography Open Database"}, "ground_state": {"method": "r²SCAN+rVV10", "program": "dft", "energy_above_hull_meV_per_atom": 240, "magnetic_order": "none"}, "notes_on_the_results": {"notes": ["By Löwdin's projections, O1's p orbital along the axis of Vzz holds 1.28 electrons, and the two across it 1.67 each on average; O2's p orbital along the axis of Vzz holds 1.28 electrons, and the two across it 1.67 each on average; O3's p orbital along the axis of Vzz holds 1.28 electrons, and the two across it 1.67 each on average. These counts move charge from anions to cations, so they compare only between sites with like neighbours, and to about 0.03 electron. In our tests such counts followed large changes of a gradient, but not always those of about 10%.", "Where the asymmetry is near 1, Vzz's sign and axis say little."]}, "run_times": {"this_property": ["r²SCAN+rVV10 single point with electric field gradients (72 atoms, 72 k-points): 74 s on 16 vCPUs (Intel Xeon).", "r²SCAN+rVV10 single point (72 atoms, 72 k-points): 68 s on 16 vCPUs (Intel Xeon).", "Together these used 38 vCPU-minutes."]}}